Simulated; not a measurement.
{"formula": "AgCuZnSnTe4", "space_group": "I-4", "property": "surface energy and work function", "of": {"face": "(1 0 1)", "terminations": ["half a plane of Zn, with Te at 0.68 Å beneath it as cut", "half a plane of Zn, with Te at 0.53 Å beneath it as cut"]}, "method": {"name": "r²SCAN+rVV10 on a slab", "program": "dft", "known_error": "In our r²SCAN tests, work functions were 0.2 eV too low on average and up to 0.7 (37 faces of 16 crystals), and five elements' mean surface energies within 21% of measurement; compounds' are untested."}, "notes": ["The surface stress is rough: in our test on one face of a metal, it went from 0.8 to 1.9 N/m with the mesh and the thickness.", "The cut leaves half of one plane on each side, and a face that ends in a whole plane can have very different values.", "The cut breaks 4.6 Zn–Te (2.66 Å), 2.3 Ag–Te (2.75 Å) and 2.3 Cu–Te (2.55 Å) bonds per nm², for the two new faces together.", "The slab's two sides differ, so its energy and stress are their means, and any pair of numbers is in the order of the terminations.", "The slab is bare and stoichiometric. A learned potential (PET-OMat) chose its cut and starting positions, from which r²SCAN+rVV10 relaxed it, with its middle held. A reconstruction may have been missed, and no other thickness was tried.", "The values leave out spin–orbit coupling.", "The remaining notes are on the crystal's structure and ground state.", "r²SCAN+rVV10 puts Cu's and Ag's filled d levels too high, so such a compound's gap is typically 0.6 to 1.1 eV too narrow, and can close."], "caution": "Some of these results are doubtful; see the notes after them.", "structure": {"cell": {"a": 6.198, "c": 12.423}, "sites": [["Ag", "2a", 0, 0, 0], ["Cu", "2b", 0, 0, 0.5], ["Zn", "2c", 0, 0.5, 0.25], ["Sn", "2d", 0, 0.5, 0.75], ["Te", "8g", 0.2263, 0.2468, 0.3807]], "relaxed_in": "r²SCAN+rVV10", "starting_structure": "a calculated one from the Open Quantum Materials Database", "slab": {"atoms": 48, "thickness_A": 16.6, "surface_cell": {"a": 7.6, "b": 11.6, "gamma": 102.7}}}, "values": {"mean_surface_energy_J_per_m2": 0.49, "work_function_eV": null, "mean_tensile_surface_stress_averaged_over_directions_N_per_m": 0.1, "outer_atoms_move_out_from_slab_middle_A": [{"Zn": -2.45}, {"Zn": -1.56}]}, "ground_state": {"method": "r²SCAN+rVV10", "program": "dft", "energy_above_hull_meV_per_atom": 26, "magnetic_order": "none"}, "notes_on_the_results": {"notes": ["The crystal has next to no gap, but the slab has one of 0.36 eV, and its Fermi level is taken at the middle of that. So its levels are unreliable, and aren't given as values.", "Relaxing forms new Ag–Zn bonds of 2.72 Å.", "It moves Zn atoms by up to 2.7 Å, so the values are of a face that has rearranged, and may no longer end as it was cut.", "Another cut of this face gives 0.54 J/m², as the mean of its two sides."]}, "run_times": {"this_property": ["The learned potential PET-OMat, first guess at the structure, which DFT may not use (8 atoms): 16 s on 4 vCPUs (Intel Xeon).", "The learned potential PET-OMat, screening and relaxations of candidate slabs, 3 runs (at most 112 atoms): from 57 s (1 face) to 3.9 min (14 faces) on 16 vCPUs (Intel Xeon), summing to 5.9 min.", "r²SCAN+rVV10 relaxation in a fixed cell, 6 runs (cell with vacuum): from 98 s (24 atoms, 25 k-points, 5 steps) to 8.6 min (48 atoms, 20 k-points, 12 steps) on 16 vCPUs (AMD EPYC), summing to 27 min.", "r²SCAN+rVV10 single point, 11 runs: from 68 s (8 atoms, 864 k-points) to 4.9 min (48 atoms, 45 k-points, cell with vacuum) on 16 vCPUs (AMD EPYC), summing to 27 min.", "r²SCAN+rVV10 single point with band energies, 4 runs (cell with vacuum): from 3.2 min (24 atoms, 72 k-points, bands at 20 k-points) to 4.8 min (48 atoms, 45 k-points, bands at 17 k-points) on 16 vCPUs (AMD EPYC), summing to 16 min.", "Together these used 20 vCPU-hours.", "These runs were for 6 cuts of its faces together."]}}